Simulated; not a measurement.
{"material": "amorphous Zn₆₄Al₃₆ oxide", "family": "amorphous oxide semiconductors", "design": {"base": "Zn", "second": "Al", "second_percent": 36, "third": null, "third_percent": 0, "fourth": null, "fourth_percent": 0}, "nominal_atomic_percent": {"Al": 16.51, "O": 54.13, "Zn": 29.36}, "method": "One cell of this glass, which learned potentials quenched from the melt and DFT then relaxed. One cell's values scatter about the glass's. Springs kept the hot anions from pairing. So fast a quench leaves more disorder than a real glass has, and the composition may really crystallise or unmix. VASP then calculated the cells in r²SCAN+rVV10 at one k-point, without spin. A cell counts as relaxed if no force is over 0.15 eV/Å. A learned potential proposes how the ions follow a strain or a field, and directions in which it slides are pinned. That can leave one cell's modulus a fifth too high. The moduli are Voigt's averages, an upper bound. Neighbours are counted within 1.32 times the cation's usual distance to its three nearest anions, and their means are over the cations. The mean bond length averages each kind of bond's median. The formation energy is from the elements' crystals and molecules, whose runs had their own cutoff and k-meshes, with no correction. The electrons' responses are plain r²SCAN's. The spectrum is of independent electrons on a finer mesh, with the empty bands raised by HSE06's shift. Tauc's line is fitted where α is 30,000 to 200,000 per cm, and no gap is given where it ends well below the cells' lowest transitions. The index is at 633 nm, from ε∞ in a finite field, with that spectrum's dispersion.", "check_against_measurements": {"summary": "Against measurements on dense films and bulk glasses of oxides and oxynitrides, this method's mean error, and its root-mean-square error in a change, were: density 1% low and 5% (45 cases); Young's modulus 18% low and 21% (29 cases); index 1% high and 3% (34 cases); dielectric constant κ 3% low and 37% (76 cases); Tauc gap 13% low and 23% (31 cases, and 1 with no value). Over amorphous materials of all sorts, they were 1% high and 2% for 50 bond lengths, and 1% high and 13% for 53 coordination numbers. No formation energy or thermal conductivity was compared.", "properties": {"density": {"bar": "met", "least_change_taken_as_resolved": "12%"}, "Young's modulus": {"bar": "missed, with an error in a change of 21% (23% among films), against a bar of 11% and 64% for predicting no change", "least_change_taken_as_resolved": "26%"}, "refractive index": {"bar": "missed, with an error in a change of 4.1% among films, against a bar of 3.5% and 19% for predicting no change", "least_change_taken_as_resolved": "7%"}, "dielectric constant κ": {"bar": "missed, with an error in a change of 37% (45% among films), against a bar of 15% and 90% for predicting no change", "least_change_taken_as_resolved": "57%"}, "mean bond length": {"bar": "missed, with an error in a change of 2.7% among films, against a bar of 2% and 22% for predicting no change", "least_change_taken_as_resolved": "4%"}, "mean coordination number": {"bar": "missed, with an error in a change of 13% (15% among films), against a bar of 10% and 69% for predicting no change", "least_change_taken_as_resolved": "17%"}}}, "atoms_in_the_cell": {"Al": 16, "O": 53, "Zn": 29}, "density_g_per_cm3": 4.359, "youngs_modulus_gpa": 100.035, "mean_coordination": 4.089, "mean_bond_length_angstrom": 1.901, "formation_energy_ev_per_atom": -2.212, "static_dielectric_constant": 8.973, "refractive_index": 1.816, "bulk_modulus_gpa": 83.41, "shear_modulus_gpa": 38.472, "electronic_dielectric_constant": 3.2, "hse06_gap_between_levels_at_gamma_ev": 3.436, "failures": [], "structure_from_the_learned_potential": {"cubic_cell_side_angstrom": 10.697, "positions_angstrom": {"Al": [[10.138, 8.202, 6.839], [0.304, 8.95, 1.746], [1.945, 3.179, 7.378], [10.094, 3.885, 5.552], [3.689, 7.325, 4.605], [7.78, 5.086, 1.079], [3.209, 8.157, 0.08], [8.798, 2.604, 10.402], [6.831, 7.226, 4.36], [7.968, 8.51, 1.334], [1.609, 0.727, 2.13], [7.294, 1.156, 8.142], [7.581, 1.819, 4.878], [9.622, 5.937, 3.264], [10.653, 5.439, 8.053], [0.986, 9.413, 4.705]], "O": [[2.556, 1.638, 0.83], [9.619, 4.476, 7.086], [8.552, 1.737, 1.278], [0.596, 6.846, 7.063], [4.741, 0.197, 6.155], [3.896, 3.808, 2.476], [1.77, 4.971, 0.829], [6.128, 2.804, 4.503], [3.07, 1.067, 3.447], [1.13, 9.911, 3.038], [2.764, 6.282, 3.473], [0.583, 0.008, 0.737], [8.98, 2.904, 4.546], [6.789, 8.177, 5.811], [7.717, 4.015, 10.337], [9.301, 9.478, 2.107], [10.684, 5.177, 4.452], [1.565, 0.144, 5.568], [7.888, 6.795, 0.834], [6.435, 7.462, 9.233], [7.224, 8.28, 3.037], [3.585, 3.289, 6.754], [8.734, 7.668, 7.711], [10.051, 8.842, 5.163], [1.682, 8.195, 0.884], [6.86, 10.136, 8.319], [10.495, 2.958, 10.497], [8.063, 5.957, 4.137], [0.935, 3.044, 5.923], [1.731, 1.709, 8.345], [1.593, 4.643, 8.323], [3.189, 7.019, 9.401], [4.692, 4.552, 10.082], [6.533, 9.629, 0.998], [9.32, 4.682, 1.955], [3.39, 6.309, 6.126], [8.611, 1.285, 9.282], [6.245, 5.186, 7.297], [4.371, 8.811, 3.891], [8.83, 9.011, 10.431], [5.954, 2.21, 8.463], [7.634, 1.071, 6.438], [10.518, 9.63, 7.807], [4.041, 9.648, 10.334], [10.093, 5.962, 9.608], [5.329, 6.283, 4.252], [7.58, 0.451, 3.782], [2.105, 8.183, 5.163], [5.41, 1.629, 1.475], [6.362, 4.703, 2.001], [4.427, 7.256, 1.133], [0.78, 2.217, 2.803], [10.56, 7.238, 2.519]], "Zn": [[6.303, 4.067, 8.84], [6.707, 4.532, 3.953], [1.423, 6.273, 5.075], [8.747, 9.612, 8.606], [5.938, 9.277, 9.791], [4.438, 5.681, 2.5], [9.366, 0.083, 0.459], [7.007, 0.666, 1.955], [0.991, 0.292, 7.389], [5.243, 6.407, 10.176], [6.371, 9.95, 6.328], [8.562, 7.127, 9.66], [1.641, 1.881, 4.614], [3.622, 10.371, 4.736], [5.184, 3.481, 0.932], [2.778, 5.056, 9.857], [8.619, 9.544, 3.979], [2.481, 6.97, 7.654], [1.644, 6.554, 1.977], [10.616, 4.811, 0.292], [1.116, 1.579, 10.166], [5.337, 8.695, 2.273], [4.149, 0.611, 0.488], [2.156, 3.38, 1.863], [4.65, 2.227, 3.351], [4.719, 1.818, 7.04], [4.609, 4.893, 6.465], [9.596, 2.716, 2.645], [6.927, 6.973, 7.351]]}}, "structure_relaxed_by_dft": {"cubic_cell_side_angstrom": 10.655, "positions_angstrom": {"Al": [[10.107, 8.156, 6.801], [0.293, 8.933, 1.715], [1.948, 3.164, 7.338], [10.04, 3.864, 5.536], [3.678, 7.298, 4.599], [7.74, 5.07, 1.082], [3.187, 8.128, 0.063], [8.769, 2.613, 10.356], [6.806, 7.206, 4.342], [7.945, 8.484, 1.33], [1.612, 0.729, 2.114], [7.255, 1.144, 8.139], [7.536, 1.817, 4.879], [9.584, 5.919, 3.255], [10.607, 5.411, 8.024], [0.98, 9.378, 4.674]], "O": [[2.553, 1.648, 0.817], [9.562, 4.442, 7.075], [8.514, 1.756, 1.27], [0.593, 6.793, 7.011], [4.696, 0.167, 6.175], [3.876, 3.794, 2.491], [1.77, 4.964, 0.835], [6.085, 2.796, 4.523], [3.062, 1.055, 3.419], [1.136, 9.869, 3.01], [2.749, 6.256, 3.473], [0.582, 0.015, 0.72], [8.93, 2.888, 4.533], [6.759, 8.153, 5.789], [7.69, 4.02, 10.286], [9.26, 9.473, 2.1], [10.642, 5.14, 4.429], [1.564, 0.148, 5.53], [7.85, 6.772, 0.841], [6.422, 7.41, 9.189], [7.196, 8.255, 3.021], [3.573, 3.268, 6.686], [8.705, 7.625, 7.667], [10.006, 8.808, 5.133], [1.66, 8.166, 0.858], [6.842, 10.084, 8.294], [10.462, 2.966, 10.436], [8.036, 5.941, 4.134], [0.917, 3.022, 5.906], [1.772, 1.698, 8.311], [1.586, 4.622, 8.278], [3.188, 6.987, 9.354], [4.663, 4.517, 10.04], [6.51, 9.596, 0.984], [9.281, 4.669, 1.949], [3.399, 6.295, 6.112], [8.587, 1.27, 9.26], [6.245, 5.135, 7.238], [4.362, 8.776, 3.877], [8.814, 8.966, 10.393], [5.903, 2.175, 8.492], [7.596, 1.071, 6.435], [10.51, 9.569, 7.779], [4.019, 9.614, 10.271], [10.074, 5.964, 9.574], [5.314, 6.248, 4.243], [7.522, 0.45, 3.786], [2.099, 8.159, 5.159], [5.388, 1.62, 1.469], [6.331, 4.678, 2.005], [4.398, 7.228, 1.121], [0.77, 2.207, 2.79], [10.506, 7.225, 2.51]], "Zn": [[6.274, 4.046, 8.796], [6.664, 4.52, 3.96], [1.42, 6.231, 5.063], [8.731, 9.555, 8.562], [5.913, 9.228, 9.748], [4.421, 5.657, 2.483], [9.323, 0.101, 0.433], [6.984, 0.67, 1.946], [1.013, 0.284, 7.357], [5.203, 6.371, 10.115], [6.349, 9.915, 6.305], [8.515, 7.083, 9.618], [1.644, 1.887, 4.587], [3.597, 10.326, 4.731], [5.149, 3.459, 0.934], [2.757, 5.019, 9.814], [8.584, 9.518, 3.969], [2.469, 6.959, 7.62], [1.644, 6.548, 1.977], [10.577, 4.815, 0.308], [1.118, 1.582, 10.115], [5.311, 8.668, 2.252], [4.139, 0.621, 0.455], [2.14, 3.379, 1.872], [4.639, 2.213, 3.352], [4.68, 1.793, 7.049], [4.607, 4.857, 6.389], [9.552, 2.709, 2.641], [6.897, 6.93, 7.311]]}}, "run_times": ["melt and quench on the learned potential PET-MAD-S 1.6 (with VASP's single points, to correct its pressure), 6 runs (96 to 98 atoms): 1,553 to 3,204 s each on 16 vCPUs (AMD EPYC, Intel Xeon).", "r²SCAN+rVV10 relaxation in VASP, 6 runs (96 to 98 atoms): 612 to 2,381 s each on 16 vCPUs (AMD EPYC, Intel Xeon).", "r²SCAN response to a field in VASP, 4 runs (96 to 98 atoms): 1,398 to 2,288 s each on 16 vCPUs (AMD EPYC).", "r²SCAN+rVV10 force constants in VASP, 4 runs (96 to 98 atoms): 1,053 to 1,606 s each on 16 vCPUs (AMD EPYC).", "r²SCAN+rVV10 elastic constants in VASP, 6 runs (96 to 98 atoms): 1,894 to 4,819 s each on 16 vCPUs (AMD EPYC, Intel Xeon).", "HSE06 levels in VASP, 4 runs (96 to 98 atoms): 170 to 257 s each on 16 vCPUs (AMD EPYC, Intel Xeon).", "r²SCAN optical spectrum in VASP, 4 runs (96 to 98 atoms): 1,262 to 2,691 s each on 16 vCPUs (AMD EPYC)."]}